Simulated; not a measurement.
{"formula": "Ba3BiN", "space_group": "P6_3/mmc", "property": "core-level binding energy in X-ray photoemission", "of": {"line": "N 1s"}, "method": {"name": "HSE06 without the valence electrons' spin–orbit coupling, with a core electron taken out of one atom in a supercell of 60 atoms, and the valence electrons relaxed (ΔSCF)", "program": "dft", "known_error": "In our tests without moments, this calculation in HSE06 missed 25 measured lines of B to Ti by 0.45 eV on average, mostly on the low side."}, "notes": ["The hole leaves the supercell charged. The DFT code adds 0.17 eV for its periodic images, with the electrons' permittivity of 9.3 to 10.0 that it gives in r²SCAN.", "Counted from the valence band's top, an energy tells as much of that top as of the atom's charge, and a spectrum that is counted from the Fermi level would lie higher.", "If the valence band's top is mainly of the p states of Bi, spin–orbit coupling would raise it, and the energy with it, by tenths of an eV.", "The energies are the calculation's own, with no measured line to set their scale. In the supercell, the DFT code's search for a lower state of the electrons was off. Satellites, vibrations and surfaces are left out.", "The remaining notes are on the crystal's structure and ground state.", "Without spin–orbit coupling, the gap in r²SCAN+rVV10 of a compound of Pb, Bi or Po can be far wider than the real one, as it is in PbTe and Bi₂Te₃.", "With spin–orbit coupling a gap in r²SCAN+rVV10 is usually too narrow, so it needn't be nearer the real one than the gap without."], "caution": "The crystal's structure or ground state is in some doubt; see the notes after the results.", "values": {"binding_energy_from_the_valence_band_top_eV": 393.75, "counted_from": "the valence band's top"}, "structure": {"cell": {"a": 7.616, "c": 6.668}, "sites": [["Ba", "6h", 0.8413, 0.6826, 0.25], ["Bi", "2c", "1/3", "2/3", 0.25], ["N", "2a", 0, 0, 0]], "relaxed_in": "r²SCAN+rVV10", "starting_structure": "a calculated one from the Materials Project"}, "ground_state": {"method": "r²SCAN+rVV10", "program": "dft", "energy_above_hull_meV_per_atom": 0, "magnetic_order": "none"}, "notes_on_the_results": {"notes": ["The same calculation in plain r²SCAN gives 394.48 eV. Part of that difference is the core's own, and alike in all of the element's crystals.", "The remaining notes are on the crystal's structure and ground state.", "Learned potentials relaxed some other structures of this formula and put them higher, and DFT didn't calculate them, so one may still be lower."]}, "run_times": {"this_property": ["HSE06 single point (10 atoms, 48 k-points): 16 s on 16 vCPUs (AMD EPYC).", "r²SCAN DFPT permittivity and Born charges with their ground state (10 atoms, 150 k-points, further k-points of its own for the field's response): 33 s on 16 vCPUs (AMD EPYC).", "pydefect, image-charge correction: 1 s on 4 vCPUs (Intel Xeon).", "HSE06 ΔSCF core-level binding energy from a ground state and a spin-polarised core-hole run (60 atoms, 2×2×2 k-mesh): 50 min on 32 vCPUs (Intel Xeon).", "r²SCAN+rVV10 single point (10 atoms, 48 k-points): 9 s on 4 vCPUs (AMD EPYC).", "r²SCAN single point (10 atoms, 48 k-points): 10 s on 4 vCPUs (AMD EPYC).", "r²SCAN ΔSCF core-level binding energy from a ground state and a spin-polarised core-hole run (60 atoms, 2×2×2 k-mesh): 1.8 min on 16 vCPUs (AMD EPYC).", "Together these used 27 vCPU-hours."]}}